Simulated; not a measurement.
{"formula": "C4H12F2Ga2N2O8P2", "space_group": "P-1", "property": "Bader charges", "method": {"name": "r²SCAN+rVV10, with Bader's analysis of the density", "program": "our DFT code", "known_error": "In our tests on over 100 crystals, our DFT code's and VASP's mean charges of an element differed by 0.01 e in the median, and by about 0.3 e at most, in perchlorates, where our DFT code's match a calculation with all the electrons."}, "notes": ["Sites are numbered by element in the order of the structure's list, and are given only where an element's atoms differ by 0.05 e or more.", "A Bader charge is not an oxidation state: in a salt it's usually smaller, and in an alloy it also counts how the atoms share the space.", "Our own script averages the atoms' charges, and gives any maximum of the density on a bond between two like atoms of a non-metal or metalloid to those atoms.", "The remaining notes are on the crystal's structure and ground state.", "The gap in r²SCAN+rVV10 is typically 20 to 30% too narrow, by our tests."], "structure": {"cell": {"a": 5.037, "b": 6.295, "c": 8.88, "alpha": 77.1, "beta": 79.74, "gamma": 89.31}, "sites": [["N", "2i", 0.1438, 0.4997, 0.3458], ["H", "2i", -0.0072, 0.4652, 0.2889], ["H", "2i", 0.07, 0.8358, 0.2949], ["H", "2i", 0.1974, 0.1664, 0.438], ["H", "2i", 0.2627, 0.7487, 0.4449], ["H", "2i", 0.3235, 0.5154, 0.2656], ["H", "2i", 0.3396, 0.3477, 0.5295], ["Ga", "2i", 0.3335, 0.8061, 0.8571], ["C", "2i", 0.0897, 0.7087, 0.3972], ["C", "2i", 0.1642, 0.3148, 0.4809], ["P", "2i", 0.2383, 0.2746, 0.9371], ["O", "2i", 0.0712, 0.7531, 0.0378], ["O", "2i", 0.3183, 0.2558, 0.0994], ["O", "2i", 0.3165, 0.5002, 0.8265], ["O", "2i", 0.381, 0.111, 0.8499], ["F", "2i", 0.2653, 0.8763, 0.6593]], "relaxed_in": "r²SCAN+rVV10", "starting_structure": "a measured one from the Crystallography Open Database"}, "values": {"mean_charges_e": {"N": -1.11, "H": 0.23, "Ga": 2.1, "C": 0.29, "P": 3.89, "O": -1.52, "F": -0.77}, "charges_of_unlike_sites_e": {"H1": 0.5, "H2": 0.13, "H3": 0.12, "H4": 0.1, "H5": 0.51, "H6": 0.06}, "mean_basin_volumes_Å3": {"N": 9.8, "H": 4.3, "Ga": 7.7, "C": 7.5, "P": 2.7, "O": 14.6, "F": 15.5}}, "ground_state": {"method": "r²SCAN+rVV10", "program": "our DFT code", "energy_above_hull_meV_per_atom": 65, "magnetic_order": "none"}, "run_times": {"this_property": ["Our DFT code, r²SCAN+rVV10 single point with Bader charges (32 atoms, 160 k-points): 21 s on 16 vCPUs (AMD EPYC)."]}}